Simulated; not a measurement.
{"formula": "Sc2Mo3O12", "space_group": "Pbcn", "property": "point defect", "of": {"defect": "C on O's site", "site": ["O", "8d", 0.1709, 0.3638, 0.2049]}, "method": {"name": "HSE06 supercell at one k-point, with the atoms held where r²SCAN left them after a search in PBEsol, and corrected for its size", "program": "VASP 6.6.1, with our DFT code for the band gap and the permittivities, and pydefect 0.10.1 for the correction", "known_error": "Only two deep acceptors' levels were checked, which were 0.06 and 0.13 eV deeper than measured."}, "notes": ["The remaining notes are on the crystal's structure and ground state.", "In a wide-gap oxide of Ti, V, Nb, Ta, Mo or W, the gap in r²SCAN is typically 0 to 15% below the measured edge of absorption, by our tests."], "caution": "Some of these results are doubtful; see the notes after them.", "values": {"host_band_gap_eV": 5.14, "stable_charges": [4, 3, 2, 1, 0, -1, -2], "further_charges_may_be_stable": true, "transition_levels": [{"charges": "+4/+3", "above_valence_band_eV": 1.67, "below_conduction_band_eV": 3.47}, {"charges": "+3/+2", "above_valence_band_eV": 2.64, "below_conduction_band_eV": 2.5}, {"charges": "+2/+1", "above_valence_band_eV": 3.39, "below_conduction_band_eV": 1.75}, {"charges": "+1/0", "above_valence_band_eV": 3.48, "below_conduction_band_eV": 1.66}, {"charges": "0/-1", "above_valence_band_eV": 3.75, "below_conduction_band_eV": 1.4}, {"charges": "-1/-2", "above_valence_band_eV": 4.34, "below_conduction_band_eV": 0.8}]}, "structure": {"cell": {"a": 13.296, "b": 9.591, "c": 9.686}, "sites": [["Sc", "8d", 0.119, 0.2492, 0.0349], ["Mo", "4c", 0, 0.9753, 0.25], ["Mo", "8d", 0.1447, 0.3968, 0.3804], ["O", "8d", 0.0275, 0.3231, 0.4225], ["O", "8d", 0.0592, 0.13, 0.8749], ["O", "8d", 0.0909, 0.0824, 0.1706], ["O", "8d", 0.1402, 0.4216, 0.9074], ["O", "8d", 0.1709, 0.3638, 0.2049], ["O", "8d", 0.2386, 0.3226, 0.4859]], "relaxed_in": "r²SCAN", "starting_structure": "a calculated one from the Materials Project"}, "ground_state": {"method": "r²SCAN", "program": "our DFT code", "energy_above_hull_meV_per_atom": 0, "magnetic_order": "none"}, "notes_on_the_results": {"notes": ["Charges from +4 to −2 were calculated, in a supercell of 68 atoms whose images lie 9.6 Å apart. There, at one mean-value k-point, away from Γ, VASP relaxed 24 defect structures with PBEsol, and then, with r²SCAN, the best at each charge that the defect held. A relaxation stops, often at its first step in the second functional, once it is predicted to gain under 4 meV more in the first or 8 meV in the second, and that gain is counted. One that runs out of steps may have up to 50 meV left. The size correction (after Kumagai and Oba) uses a static permittivity of 8.4 to 9.1 by axis. Of three sites it is on the one that is lowest at a charge of −2, by 0.01 and 0.04 eV in PBEsol. Its other charges were started only there, and on another site its levels may differ. Of the six sites that O has, only three were calculated.", "VASP then ran HSE06 on seven of the defect's structures and on the perfect cell, with the atoms held. Those are the states that were stable in r²SCAN or might become so, and the hybrid hasn't tested any other charge. The valence-band top is the perfect cell's highest level, moved by r²SCAN's step from its k-point to the true top, and the gap of 5.1 eV is HSE06's by our DFT code.", "As the Fermi level rises through the gap, the defect's charge goes from +4 to +3, then +2, then +1, then 0, then −1, then −2. (+4/+3) lies 1.67 eV above the valence-band top and 3.47 eV below the conduction-band bottom. (+3/+2) lies 2.64 eV above the valence-band top and 2.50 eV below the conduction-band bottom. (+2/+1) lies 3.39 eV above the valence-band top and 1.75 eV below the conduction-band bottom. (+1/0) lies 3.48 eV above the valence-band top and 1.66 eV below the conduction-band bottom. (0/−1) lies 3.75 eV above the valence-band top and 1.40 eV below the conduction-band bottom. (−1/−2) lies 4.34 eV above the valence-band top and 0.80 eV below the conduction-band bottom.", "Counting from the valence-band top, the study from r²SCAN's energies, in the same gap, has (+4/+3) at 1.80 eV; (+3/+2) at 2.33 eV; (+2/+1) at 3.34 eV; (+1/0) at 3.39 eV; (0/−1) at 3.66 eV; (−1/−2) at 4.25 eV.", "At a charge of −2, it has 1 Mo at 1.76 Å and 1 Sc at 2.10 Å, where O had 1 Mo at 1.76 Å and 1 Sc at 2.10 Å. At a charge of −1, with one unpaired electron and 54% of the atoms' spin on one C, it has 1 Mo at 1.84 Å and 1 Sc at 2.19 Å, where O had 1 Mo at 1.76 Å and 1 Sc at 2.10 Å. At a charge of 0, it has 1 O at 1.40 Å, 1 Mo at 1.91 Å and 1 Sc at 2.22 Å, where O had 1 Mo at 1.76 Å and 1 Sc at 2.10 Å, and lies 1.1 Å off the site. At a charge of +1, with one unpaired electron and 60% of the atoms' spin on one C and one Mo, it has 1 O at 1.36 Å and 1 Sc at 2.26 Å, where O had 1 Mo at 1.76 Å and 1 Sc at 2.10 Å (of which 1 Mo is now 2.01 Å away), and lies 1.1 Å off the site. At a charge of +2, it has 1 O at 1.25 Å, where O had 1 Mo at 1.76 Å and 1 Sc at 2.10 Å (of which 1 Sc is now 2.73 Å away and 1 Mo is now 2.18 Å away), and lies 1.2 Å off the site, and one Mo atom has moved 1.4 Å away from the defect's site.", "At a charge of +2, HSE06 leaves a force of 2.0 eV/Å, net of any in the perfect cell, on an atom, so that state might gain up to some tenths of an eV by relaxing.", "No charge more positive than +4 was calculated, though it may reach one, so a level may be missing. Only the nearest neighbours are listed, so longer bonds may be left out.", "The charge +1 is stable by only 0.04 eV, which is within this method's error, so it may not be stable at all. In such a compound of Mo, HSE06's gap may be too wide as well as too narrow, and the levels' depths err with it."]}, "run_times": {"this_property": ["Our DFT code, r²SCAN single point (68 atoms, 8 k-points): 30 s on 4 vCPUs (Intel Xeon 6975P-C).", "Our DFT code, HSE06 single point with band energies (68 atoms, 4 k-points, bands at 4 k-points): 8.2 min on 32 vCPUs (AMD EPYC).", "Our DFT code, r²SCAN single point with band energies (68 atoms, 3×3×3 k-mesh, bands at 4 k-points): 43 s on 4 vCPUs (AMD EPYC 9R45).", "Our DFT code, r²SCAN DFPT Γ-point phonons, permittivity and Born charges with their ground state (68 atoms, 8 k-points, further k-points of its own for the field's response): 12 s on one H100 GPU.", "pydefect, finite-size charge corrections, 33 runs: 2 to 5 s each on 4 vCPUs (AMD EPYC), summing to 88 s.", "Its runs, timed or not, include those on the perfect crystal, and the semilocal search for the defect's structures."]}}